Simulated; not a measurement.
{"formula": "C14H14O2S2", "space_group": "C2/c", "property": "electric field gradients and quadrupole couplings", "method": {"name": "r²SCAN+rVV10", "program": "dft", "known_error": "In our tests on 74 crystals, 83 quadrupole couplings of various elements lay typically 10% from the measured ones, and within 25% four times in five, though small ones can be far off."}, "notes": ["The gradients are for atoms at rest. Vzz is the tensor's principal value of largest size. A coupling is the size of eQVzz/h, for the isotope's tabulated quadrupole moment Q (Stone, IAEA, INDC(NDS)-0833, 2021). A site's number counts its element's sites in the structure's order.", "Our tests had no ²H. Where water or a CH₃, NH₃ or NH₄ group turns, a measured coupling is an average, and can be far smaller.", "The remaining notes are on the crystal's structure and ground state.", "In a crystal of molecules, the gap in r²SCAN+rVV10 was typically 35 to 45% narrower than by G₀W₀ in our tests."], "caution": "Some of these results are doubtful; see the notes after them.", "values": {"sites": {"C1": {"Vzz_1e21_V_per_m2": 1.89, "asymmetry": 0.24}, "C2": {"Vzz_1e21_V_per_m2": 1.5, "asymmetry": 0.31}, "C3": {"Vzz_1e21_V_per_m2": -3.17, "asymmetry": 0.92}, "C4": {"Vzz_1e21_V_per_m2": 1.23, "asymmetry": 0.72}, "C5": {"Vzz_1e21_V_per_m2": 2.57, "asymmetry": 0.15}, "C6": {"Vzz_1e21_V_per_m2": -3.51, "asymmetry": 0.54}, "C7": {"Vzz_1e21_V_per_m2": 1.03, "asymmetry": 0.45}, "H1": {"Vzz_1e21_V_per_m2": 2.94, "asymmetry": 0.07, "isotope": "2H", "quadrupole_coupling_size_MHz": 0.203, "highest_NQR_line_MHz": 0.156}, "H2": {"Vzz_1e21_V_per_m2": 2.84, "asymmetry": 0.04, "isotope": "2H", "quadrupole_coupling_size_MHz": 0.196, "highest_NQR_line_MHz": 0.149}, "H3": {"Vzz_1e21_V_per_m2": 2.78, "asymmetry": 0.04, "isotope": "2H", "quadrupole_coupling_size_MHz": 0.192, "highest_NQR_line_MHz": 0.146}, "H4": {"Vzz_1e21_V_per_m2": 2.82, "asymmetry": 0.03, "isotope": "2H", "quadrupole_coupling_size_MHz": 0.195, "highest_NQR_line_MHz": 0.148}, "H5": {"Vzz_1e21_V_per_m2": 2.79, "asymmetry": 0.03, "isotope": "2H", "quadrupole_coupling_size_MHz": 0.193, "highest_NQR_line_MHz": 0.146}, "H6": {"Vzz_1e21_V_per_m2": 2.8, "asymmetry": 0.03, "isotope": "2H", "quadrupole_coupling_size_MHz": 0.193, "highest_NQR_line_MHz": 0.146}, "H7": {"Vzz_1e21_V_per_m2": 2.72, "asymmetry": 0.04, "isotope": "2H", "quadrupole_coupling_size_MHz": 0.188, "highest_NQR_line_MHz": 0.143}, "O": {"Vzz_1e21_V_per_m2": 14.0, "asymmetry": 0.34, "Vzz_axis": "at 36° to its shortest bond (to C)", "isotope": "17O", "quadrupole_coupling_size_MHz": 8.66, "highest_NQR_line_MHz": 2.54}, "S": {"Vzz_1e21_V_per_m2": -27.7, "asymmetry": 0.61, "isotope": "33S", "quadrupole_coupling_size_MHz": 46.4, "highest_NQR_line_MHz": 24.6}}}, "structure": {"cell": {"a": 17.401, "b": 8.941, "c": 8.824, "beta": 117.01}, "sites": [["C", "8f", 0.0341, 0.242, 0.2297], ["C", "8f", 0.0352, 0.0367, 0.7308], ["C", "8f", 0.0656, 0.104, 0.2117], ["C", "8f", 0.0906, 0.1433, 0.7043], ["C", "8f", 0.1354, 0.3758, 0.9302], ["C", "8f", 0.1477, 0.0619, 0.6707], ["C", "8f", 0.2194, 0.1045, 0.6345], ["H", "8f", 0.0612, 0.3451, 0.2106], ["H", "8f", 0.0977, 0.3192, 0.9831], ["H", "8f", 0.1315, 0.4961, 0.9459], ["H", "8f", 0.2026, 0.34, 0.9941], ["H", "8f", 0.2063, 0.0714, 0.5057], ["H", "8f", 0.2291, 0.2251, 0.6475], ["H", "8f", 0.2214, 0.4522, 0.2774], ["O", "8f", 0.1334, 0.088, 0.1742], ["S", "8f", 0.089, 0.3386, 0.7041]], "relaxed_in": "r²SCAN+rVV10", "starting_structure": "a measured one from the Crystallography Open Database"}, "ground_state": {"method": "r²SCAN+rVV10", "program": "dft", "energy_above_hull_meV_per_atom": 178, "magnetic_order": "none"}, "notes_on_the_results": {"notes": ["By Löwdin's projections, O's p orbital along the axis of Vzz holds 1.28 electrons, and the two across it 1.68 each on average. These counts move charge from anions to cations, so they compare only between sites with like neighbours, and to about 0.03 electron. In our tests such counts followed large changes of a gradient, but not always those of about 10%.", "Where the asymmetry is near 1, Vzz's sign and axis say little.", "The remaining notes are on the crystal's structure and ground state.", "Its volume ends 8% smaller than in the measured structure from which it began. The calculation leaves out thermal and zero-point expansion."]}, "run_times": {"this_property": ["r²SCAN+rVV10 single point with electric field gradients (64 atoms, 72 k-points): 19 s on 16 vCPUs (Intel Xeon).", "r²SCAN+rVV10 single point (64 atoms, 72 k-points): 28 s on 16 vCPUs (Intel Xeon).", "Together these used 13 vCPU-minutes."]}}